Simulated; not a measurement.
{"formula": "BaMnAsO6", "space_group": "P312", "property": "magnetic ground state among collinear orders", "method": {"name": "r²SCAN+U (U = 1.7 eV on Mn)", "program": "dft", "known_error": "On oxides and halides with a U in our tests, it told rightly whether a magnet has a net moment or is an antiferromagnet in 158 of 184, missed measured ordered moments by 0.3 μB on average, and gave an order to 10 of 11 that really have none. Its competing phases and elements may have used any of our builds. Put on one zero, their energies agreed within 0.13 meV per atom in nine of ten, but about one magnetic run in fifty ended in another state."}, "notes": ["The moments are spins alone, and a site's is that within a sphere whose radius is about 0.4 of its atom's shortest bond.", "The polarisation is averaged over about 0.1 eV."], "caution": "Some of these results are doubtful; see the notes after them.", "structure": {"cell": {"a": 4.936, "c": 5.832}, "sites": [["Ba", "1a", 0, 0, 0], ["Mn", "1d", "1/3", "2/3", 0.5], ["As", "1f", "2/3", "1/3", 0.5], ["O", "6l", 0.394, 0.0072, 0.3193]], "relaxed_in": "r²SCAN+U (U = 1.7 eV on Mn)", "starting_structure": "a calculated one from the Alexandria database"}, "values": {"magnetic_order": "ferromagnetic", "kind_of_order_is_decided_in_this_method": true, "net_moment_μB_per_formula_unit": 2.0, "magnetisation_T": 0.19, "site_moments_μB": {"Mn": 2.41, "O": -0.12}, "spin_polarisation_at_fermi_level_percent": 100, "whole_band_gap_of_the_insulating_spin_eV": 3.39, "list_of_orders": [{"order": "parallel spins", "energy_meV_per_magnetic_atom": 0}, {"order": "spins opposed in none of the Mn–Mn pairs at 4.94 Å and all at 5.83 Å", "energy_meV_per_magnetic_atom": 7.2}, {"order": "spins opposed in 1/3 of the Mn–Mn pairs at 4.94 Å and none at 5.83 Å", "energy_meV_per_magnetic_atom": 54}, {"order": "spins opposed in 2/3 of the Mn–Mn pairs at 4.94 Å and all at 5.83 Å", "energy_meV_per_magnetic_atom": 86}]}, "ground_state": {"method": "r²SCAN+U", "program": "dft", "energy_above_hull_meV_per_atom": 121}, "notes_on_the_results": {"notes": ["By their coarse meshes of k-points, the list's energies can be several meV off.", "This is the lowest state found from ten collinear starts. The list's distances and energies, per Mn, are from rougher runs with fewer k-points, on the structure relaxed from parallel spins. With the full k-points, and relaxed only where that promised a gain, the best other state lies 7.3 meV per Mn higher. The list leaves out further states, from +90 up.", "The Mn ions lie on a symmetry axis and, by a rough count from the net moment, may have their d level partly filled, and no run started from a Jahn–Teller distortion that alternates from ion to ion. So r²SCAN+U could have missed a gap that needs such a distortion, or an order of the orbitals or charges.", "The electrons with a U may settle in several states, and this is the lowest that a search found in this cell.", "It is a half-metal, with its gap in the minority spin.", "The crystal comes out as a metal with its U, which suits insulators: a U favours moments, and an order of charges or orbitals that would open a gap can be missed."]}}